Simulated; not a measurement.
{"formula": "LiTi2N3", "space_group": "Immm", "property": "spin–orbit splittings at the band edges", "method": {"name": "r²SCAN with spin–orbit coupling", "program": "dft", "known_error": "In our tests on 11 semiconductors with no atom heavier than tellurium, r²SCAN's split-off energies were typically 5% under the measured ones (in Carrier and Wei, arXiv:cond-mat/0403409), while its gaps are usually too narrow, and its spin splittings have had only one test against measurement (Sakano et al., arXiv:1205.3005)."}, "notes": ["The bands, and so the gap, were made self-consistent with spin–orbit coupling, with no atom moved.", "The crystal has an inversion, which with time reversal keeps every level twofold, so no band's spins are split.", "Coordinates of k are in the reciprocal axes of the conventional cell."], "caution": "The crystal's structure or ground state is in some doubt; see the notes after the results.", "structure": {"cell": {"a": 2.976, "b": 4.119, "c": 9.091}, "sites": [["Li", "2a", 0, 0, 0], ["Ti", "4i", 0, 0, 0.3372], ["N", "2d", 0.5, 0, 0.5], ["N", "4j", 0.5, 0, 0.1857]], "relaxed_in": "r²SCAN", "starting_structure": "a calculated one from the Open Quantum Materials Database"}, "values": {"r²SCAN_gap_without_the_coupling_eV": 0.45, "r²SCAN_gap_with_the_coupling_eV": 0.45, "valence_top_at": "Γ", "conduction_bottom_at": "zone-boundary point k = (0, 0, 1)", "valence_spin_splitting_meV": 0, "valence_spin_splitting_coefficient_α_eV_Å": 0, "conduction_spin_splitting_meV": 0, "conduction_spin_splitting_coefficient_α_eV_Å": 0}, "ground_state": {"method": "r²SCAN", "program": "dft", "energy_above_hull_meV_per_atom": 0, "magnetic_order": "none"}, "notes_on_the_results": {"notes": ["Without the coupling, the valence edge at Γ has three levels within 270 meV. With it, the second pair of levels there lies 66 meV lower than the first, and the third 273 meV lower. The closest fit to one threefold level has a split-off energy of 34 meV. That doesn't count as a value, since unrelated levels can fit so small an energy by chance.", "Without the coupling, the conduction edge isn't a threefold level that lies clear of the other bands, so it gets no split-off energy.", "The remaining notes are on the crystal's structure and ground state.", "In r²SCAN, a gap as narrow as this crystal's is often half the real one, or less."]}, "run_times": {"this_property": ["r²SCAN+SOC single point with band energies (6 atoms, 243 k-points, with a search for the band edges over many further k-points): 7 s on 16 vCPUs (Intel Xeon)."]}}